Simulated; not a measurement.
{"material": "amorphous Al₀.₆Nb₀.₄O₁.₉ on GaN", "family": "amorphous insulators on GaN and silicon carbide", "design": {"channel": "GaN", "host": "Al", "guest": "Nb", "share": 0.4, "nitrogen": 0}, "what": "one periodic stack of amorphous Al₀.₆Nb₀.₄O₁.₉ and GaN(0001), with two interfaces", "formula": "Al24Ga120Nb16H18N120O85", "method": "Quenched from the melt with the learned potential PET-MAD, and partly relaxed in r²SCAN with the channel's inner planes held. The barriers use this stack's line-up, HSE06 edges for the channel, and dielectric-dependent PBE0 edges for the vibrating glass. The channel is two mirrored halves, whose backs are capped with hydrogen and face each other across a gap.", "check_against_measurements": {"summary": "Barriers for holes were compared with 18 photoemission values from three groups, mostly of simple oxides on GaN. A change of insulator within one group's values was 0.63 eV off, against 1.03 eV for predicting no change, but among the metal oxides alone it was hardly better than predicting no change. Barriers for electrons failed the same check (1.6 eV off, no better than no change), and oxynitrides, the interface's own dipole and the other properties are unchecked.", "properties": {"barrier for holes": {"bar": "missed, with an error in a change of 0.63 eV, where 0.5 was allowed and predicting no change gives 1.03", "least_change_taken_as_resolved": "0.65 eV"}}, "failed": {"barrier for electrons": "an error in a change of 1.63 eV, against a bar of 0.50 and 1.60 for predicting no change"}}, "known_limit": "Against 12 measured cases on GaN and SiC, ten of this method's conduction edges were within about 0.8 eV, as often high as low. MgO's was about 3 eV too low, and that of an oxide of Al and Ti 1.5 eV too high. So a change in the barrier for electrons between insulators was no better than predicting none.", "caveats": ["By our own rule, a cell is partly crystallised if its cations' strongest Bragg peak is over half a perfect crystal's. Glassy ones have 0.15 to 0.4 of it, and some lie between.", "The hybrid's gaps of these glasses can miss those of real films by about 2 eV either way. Silica's is 9.9 eV against a measured 8.9 (Afanas'ev and Stesmans, 2000), and MgO's barriers on GaN are 2.3 eV for holes and 0.1 for electrons, against a measured 1.2 and 2.8 (Supardan and colleagues, 2019)."], "against_photoemission": "This very pair wasn't compared. In the check's Al₂O₃ on GaN, the insulator's conduction edge over the channel's valence edge is 0.13 eV above the median of 3 series of measurements (whose values span 0.8 eV), and the barrier for holes is within 0.1 eV of the median of 2 series of measurements (whose values span 0.8 eV). In the check's Al₀.₆₄Ti₀.₃₆O₁.₆₈ on GaN, the insulator's conduction edge over the channel's valence edge is 1.55 eV above one group's measured value, and the barrier for holes is 0.66 eV above one group's measured value. This design may miss by another amount.", "quench_ps": 13.8, "partly_crystallised": false, "strongest_bragg_peak_of_the_cations": 0.199, "barriers_ev": {"electrons": 1.516, "holes": 1.615}, "r2scan_gap_at_one_k_point_ev": 1.772, "largest_force_left_ev_angstrom": 0.122, "structure_from_learned_potential": {"lattice_angstrom": [[9.567, 5.524, 0.0], [-9.567, 5.524, 0.0], [0.0, 0.0, 46.594]], "sites_fractional": [["Ga", 0.0108, 0.5039, 0.6051], ["Ga", 0.1679, 0.8325, 0.6005], ["Ga", 0.9962, 0.0044, 0.6017], ["Ga", 0.1682, 0.3343, 0.6028], ["Ga", 0.3361, 0.6719, 0.5988], ["Ga", 0.3306, 0.1676, 0.6053], ["Ga", 0.4967, 0.5025, 0.6027], ["Ga", 0.6666, 0.8355, 0.5951], ["Ga", 0.4964, 0.0042, 0.6042], ["Ga", 0.6684, 0.3347, 0.6038], ["Ga", 0.835, 0.6728, 0.6026], ["Ga", 0.8261, 0.1629, 0.5993], ["N", 0.1663, 0.666, 0.5869], ["N", 0.3319, 0.0046, 0.589], ["N", 0.167, 0.1679, 0.589], ["N", 0.3323, 0.5014, 0.5876], ["N", 0.5001, 0.8423, 0.5868], ["N", 0.4999, 0.3355, 0.5908], ["N", 0.6656, 0.6625, 0.5874], ["N", 0.8337, 0.0021, 0.5851], ["N", 0.6609, 0.1694, 0.5876], ["N", 0.8392, 0.5041, 0.5916], ["N", 0.0013, 0.8378, 0.589], ["N", 0.9986, 0.3326, 0.5898], ["Ga", 0.1658, 0.666, 0.5458], ["Ga", 0.334, 0.0016, 0.547], ["Ga", 0.1674, 0.1669, 0.547], ["Ga", 0.3332, 0.4996, 0.5461], ["Ga", 0.4991, 0.8356, 0.5454], ["Ga", 0.4998, 0.333, 0.5477], ["Ga", 0.6664, 0.6643, 0.5457], ["Ga", 0.8347, 0.0013, 0.5445], ["Ga", 0.6648, 0.1665, 0.5464], ["Ga", 0.8346, 0.5002, 0.5478], ["Ga", 0.0002, 0.8342, 0.5467], ["Ga", 0.0005, 0.334, 0.5471], ["N", 0.0, 0.5, 0.5327], ["N", 0.1667, 0.8333, 0.5327], ["N", 0.0, 0.0, 0.5327], ["N", 0.1667, 0.3333, 0.5327], ["N", 0.3333, 0.6667, 0.5327], ["N", 0.3333, 0.1667, 0.5327], ["N", 0.5, 0.5, 0.5327], ["N", 0.6667, 0.8333, 0.5327], ["N", 0.5, 0.0, 0.5327], ["N", 0.6667, 0.3333, 0.5327], ["N", 0.8333, 0.6667, 0.5327], ["N", 0.8333, 0.1667, 0.5327], ["Ga", 0.0, 0.5, 0.4907], ["Ga", 0.1667, 0.8333, 0.4907], ["Ga", 0.0, 0.0, 0.4907], ["Ga", 0.1667, 0.3333, 0.4907], ["Ga", 0.3333, 0.6667, 0.4907], ["Ga", 0.3333, 0.1667, 0.4907], ["Ga", 0.5, 0.5, 0.4907], ["Ga", 0.6667, 0.8333, 0.4907], ["Ga", 0.5, 0.0, 0.4907], ["Ga", 0.6667, 0.3333, 0.4907], ["Ga", 0.8333, 0.6667, 0.4907], ["Ga", 0.8333, 0.1667, 0.4907], ["N", 0.1667, 0.6667, 0.4769], ["N", 0.3333, 1.0, 0.4769], ["N", 0.1667, 0.1667, 0.4769], ["N", 0.3333, 0.5, 0.4769], ["N", 0.5, 0.8333, 0.4769], ["N", 0.5, 0.3333, 0.4769], ["N", 0.6667, 0.6667, 0.4769], ["N", 0.8333, 1.0, 0.4769], ["N", 0.6667, 0.1667, 0.4769], ["N", 0.8333, 0.5, 0.4769], ["N", 0.0, 0.8333, 0.4769], ["N", 1.0, 0.3333, 0.4769], ["Ga", 0.1667, 0.6667, 0.4349], ["Ga", 0.3333, 1.0, 0.4349], ["Ga", 0.1667, 0.1667, 0.4349], ["Ga", 0.3333, 0.5, 0.4349], ["Ga", 0.5, 0.8333, 0.4349], ["Ga", 0.5, 0.3333, 0.4349], ["Ga", 0.6667, 0.6667, 0.4349], ["Ga", 0.8333, 1.0, 0.4349], ["Ga", 0.6667, 0.1667, 0.4349], ["Ga", 0.8333, 0.5, 0.4349], ["Ga", 0.0, 0.8333, 0.4349], ["Ga", 1.0, 0.3333, 0.4349], ["N", 0.0, 0.5, 0.4212], ["N", 0.1667, 0.8333, 0.4212], ["N", 0.0, 0.0, 0.4212], ["N", 0.1667, 0.3333, 0.4212], ["N", 0.3333, 0.6667, 0.4212], ["N", 0.3333, 0.1667, 0.4212], ["N", 0.5, 0.5, 0.4212], ["N", 0.6667, 0.8333, 0.4212], ["N", 0.5, 0.0, 0.4212], ["N", 0.6667, 0.3333, 0.4212], ["N", 0.8333, 0.6667, 0.4212], ["N", 0.8333, 0.1667, 0.4212], ["Ga", 0.0, 0.5, 0.3792], ["Ga", 0.1667, 0.8333, 0.3792], ["Ga", 0.0, 0.0, 0.3792], ["Ga", 0.1667, 0.3333, 0.3792], ["Ga", 0.3333, 0.6667, 0.3792], ["Ga", 0.3333, 0.1667, 0.3792], ["Ga", 0.5, 0.5, 0.3792], ["Ga", 0.6667, 0.8333, 0.3792], ["Ga", 0.5, 0.0, 0.3792], ["Ga", 0.6667, 0.3333, 0.3792], ["Ga", 0.8333, 0.6667, 0.3792], ["Ga", 0.8333, 0.1667, 0.3792], ["N", 0.1667, 0.6667, 0.3655], ["N", 0.3333, 1.0, 0.3655], ["N", 0.1667, 0.1667, 0.3655], ["N", 0.3333, 0.5, 0.3655], ["N", 0.5, 0.8333, 0.3655], ["N", 0.5, 0.3333, 0.3655], ["N", 0.6667, 0.6667, 0.3655], ["N", 0.8333, 1.0, 0.3655], ["N", 0.6667, 0.1667, 0.3655], ["N", 0.8333, 0.5, 0.3655], ["N", 0.0, 0.8333, 0.3655], ["N", 1.0, 0.3333, 0.3655], ["H", 0.3333, 1.0, 0.3436], ["H", 0.1667, 0.1667, 0.3436], ["H", 0.3333, 0.5, 0.3436], ["H", 0.5, 0.8333, 0.3436], ["H", 0.6667, 0.6667, 0.3436], ["H", 0.6667, 0.1667, 0.3436], ["H", 0.8333, 0.5, 0.3436], ["H", 0.0, 0.8333, 0.3436], ["H", 1.0, 0.3333, 0.3436], ["Ga", 0.9922, 0.5053, 0.9987], ["Ga", 0.1637, 0.8352, 0.9971], ["Ga", 0.0036, 0.005, 0.9984], ["Ga", 0.1587, 0.3329, 0.005], ["Ga", 0.3224, 0.6632, 0.9984], ["Ga", 0.3343, 0.17, 0.0006], ["Ga", 0.4912, 0.5026, 0.0012], ["Ga", 0.6637, 0.837, 0.9992], ["Ga", 0.4966, 0.0051, 0.9981], ["Ga", 0.6625, 0.3322, 0.002], ["Ga", 0.8248, 0.6685, 0.0001], ["Ga", 0.831, 0.1677, 0.9979], ["N", 0.1606, 0.6682, 0.0134], ["N", 0.3301, 0.0005, 0.0131], ["N", 0.1667, 0.1676, 0.0148], ["N", 0.3267, 0.5027, 0.0153], ["N", 0.4931, 0.8334, 0.0115], ["N", 0.4974, 0.3384, 0.014], ["N", 0.6597, 0.6701, 0.014], ["N", 0.8344, 0.0, 0.0128], ["N", 0.6635, 0.1654, 0.0141], ["N", 0.8273, 0.5032, 0.0142], ["N", 0.9959, 0.8338, 0.0121], ["N", 0.9897, 0.3369, 0.0138], ["Ga", 0.1659, 0.6669, 0.055], ["Ga", 0.333, 0.9992, 0.055], ["Ga", 0.1667, 0.1656, 0.0562], ["Ga", 0.3332, 0.5015, 0.0564], ["Ga", 0.4987, 0.8332, 0.0545], ["Ga", 0.4996, 0.334, 0.0559], ["Ga", 0.6662, 0.6676, 0.0557], ["Ga", 0.834, 0.0001, 0.0549], ["Ga", 0.6665, 0.1658, 0.0555], ["Ga", 0.8333, 0.5007, 0.0557], ["Ga", 0.0002, 0.8336, 0.0546], ["Ga", 0.9968, 0.3338, 0.0556], ["N", 0.0, 0.5, 0.0695], ["N", 0.1667, 0.8333, 0.0695], ["N", 0.0, 0.0, 0.0695], ["N", 0.1667, 0.3333, 0.0695], ["N", 0.3333, 0.6667, 0.0695], ["N", 0.3333, 0.1667, 0.0695], ["N", 0.5, 0.5, 0.0695], ["N", 0.6667, 0.8333, 0.0695], ["N", 0.5, 0.0, 0.0695], ["N", 0.6667, 0.3333, 0.0695], ["N", 0.8333, 0.6667, 0.0695], ["N", 0.8333, 0.1667, 0.0695], ["Ga", 0.0, 0.5, 0.1115], ["Ga", 0.1667, 0.8333, 0.1115], ["Ga", 0.0, 0.0, 0.1115], ["Ga", 0.1667, 0.3333, 0.1115], ["Ga", 0.3333, 0.6667, 0.1115], ["Ga", 0.3333, 0.1667, 0.1115], ["Ga", 0.5, 0.5, 0.1115], ["Ga", 0.6667, 0.8333, 0.1115], ["Ga", 0.5, 0.0, 0.1115], ["Ga", 0.6667, 0.3333, 0.1115], ["Ga", 0.8333, 0.6667, 0.1115], ["Ga", 0.8333, 0.1667, 0.1115], ["N", 0.1667, 0.6667, 0.1252], ["N", 0.3333, 1.0, 0.1252], ["N", 0.1667, 0.1667, 0.1252], ["N", 0.3333, 0.5, 0.1252], ["N", 0.5, 0.8333, 0.1252], ["N", 0.5, 0.3333, 0.1252], ["N", 0.6667, 0.6667, 0.1252], ["N", 0.8333, 1.0, 0.1252], ["N", 0.6667, 0.1667, 0.1252], ["N", 0.8333, 0.5, 0.1252], ["N", 0.0, 0.8333, 0.1252], ["N", 1.0, 0.3333, 0.1252], ["Ga", 0.1667, 0.6667, 0.1672], ["Ga", 0.3333, 1.0, 0.1672], ["Ga", 0.1667, 0.1667, 0.1672], ["Ga", 0.3333, 0.5, 0.1672], ["Ga", 0.5, 0.8333, 0.1672], ["Ga", 0.5, 0.3333, 0.1672], ["Ga", 0.6667, 0.6667, 0.1672], ["Ga", 0.8333, 1.0, 0.1672], ["Ga", 0.6667, 0.1667, 0.1672], ["Ga", 0.8333, 0.5, 0.1672], ["Ga", 0.0, 0.8333, 0.1672], ["Ga", 1.0, 0.3333, 0.1672], ["N", 0.0, 0.5, 0.181], ["N", 0.1667, 0.8333, 0.181], ["N", 0.0, 0.0, 0.181], ["N", 0.1667, 0.3333, 0.181], ["N", 0.3333, 0.6667, 0.181], ["N", 0.3333, 0.1667, 0.181], ["N", 0.5, 0.5, 0.181], ["N", 0.6667, 0.8333, 0.181], ["N", 0.5, 0.0, 0.181], ["N", 0.6667, 0.3333, 0.181], ["N", 0.8333, 0.6667, 0.181], ["N", 0.8333, 0.1667, 0.181], ["Ga", 0.0, 0.5, 0.223], ["Ga", 0.1667, 0.8333, 0.223], ["Ga", 0.0, 0.0, 0.223], ["Ga", 0.1667, 0.3333, 0.223], ["Ga", 0.3333, 0.6667, 0.223], ["Ga", 0.3333, 0.1667, 0.223], ["Ga", 0.5, 0.5, 0.223], ["Ga", 0.6667, 0.8333, 0.223], ["Ga", 0.5, 0.0, 0.223], ["Ga", 0.6667, 0.3333, 0.223], ["Ga", 0.8333, 0.6667, 0.223], ["Ga", 0.8333, 0.1667, 0.223], ["N", 0.1667, 0.6667, 0.2367], ["N", 0.3333, 1.0, 0.2367], ["N", 0.1667, 0.1667, 0.2367], ["N", 0.3333, 0.5, 0.2367], ["N", 0.5, 0.8333, 0.2367], ["N", 0.5, 0.3333, 0.2367], ["N", 0.6667, 0.6667, 0.2367], ["N", 0.8333, 1.0, 0.2367], ["N", 0.6667, 0.1667, 0.2367], ["N", 0.8333, 0.5, 0.2367], ["N", 0.0, 0.8333, 0.2367], ["N", 1.0, 0.3333, 0.2367], ["H", 0.3333, 1.0, 0.2586], ["H", 0.1667, 0.1667, 0.2586], ["H", 0.3333, 0.5, 0.2586], ["H", 0.5, 0.8333, 0.2586], ["H", 0.6667, 0.6667, 0.2586], ["H", 0.6667, 0.1667, 0.2586], ["H", 0.8333, 0.5, 0.2586], ["H", 0.0, 0.8333, 0.2586], ["H", 1.0, 0.3333, 0.2586], ["O", 0.9454, 0.0147, 0.639], ["O", 0.9524, 0.1608, 0.7292], ["O", 0.9699, 0.046, 0.7848], ["O", 0.3826, 0.0974, 0.6992], ["O", 0.1223, 0.4742, 0.9165], ["Al", 0.1484, 0.2352, 0.7254], ["O", 0.6761, 0.3127, 0.6436], ["O", 0.2418, 0.5608, 0.6853], ["O", 0.2643, 0.4164, 0.8168], ["O", 0.6532, 0.8385, 0.9576], ["O", 0.1954, 0.8141, 0.6386], ["Al", 0.1318, 0.5635, 0.8824], ["O", 0.369, 0.6987, 0.638], ["O", 0.9773, 0.7121, 0.8174], ["Al", 0.6554, 0.7743, 0.7154], ["O", 0.7564, 0.8921, 0.7434], ["Nb", 0.2825, 0.9654, 0.671], ["Al", 0.6524, 0.1447, 0.6594], ["Al", 0.5364, 0.1378, 0.9282], ["O", 0.4909, 0.8214, 0.7718], ["Al", 0.5045, 0.6834, 0.6538], ["O", 0.6653, 0.7117, 0.8505], ["O", 0.1663, 0.8965, 0.8596], ["O", 0.5281, 0.0263, 0.9585], ["O", 0.2324, 0.6492, 0.7391], ["O", 0.0052, 0.1489, 0.8461], ["O", 0.7295, 0.0646, 0.685], ["O", 0.4349, 0.9268, 0.8688], ["Al", 0.6714, 0.0049, 0.9446], ["Nb", 0.3056, 0.7675, 0.771], ["O", 0.2515, 0.169, 0.8465], ["O", 0.5246, 0.2059, 0.7622], ["Nb", 0.4775, 0.6095, 0.8737], ["Al", 0.6676, 0.9482, 0.7694], ["O", 0.6637, 0.311, 0.9117], ["O", 0.8928, 0.5397, 0.9069], ["Nb", 0.2134, 0.1016, 0.9345], ["O", 0.6413, 0.0524, 0.7375], ["O", 0.8517, 0.3348, 0.7454], ["Al", 0.2674, 0.58, 0.8315], ["O", 0.3194, 0.1721, 0.6456], ["O", 0.4712, 0.5121, 0.6432], ["O", 0.0813, 0.8571, 0.6833], ["Nb", 0.6033, 0.6556, 0.9353], ["Nb", 0.2441, 0.4441, 0.9376], ["O", 0.7653, 0.5244, 0.8526], ["O", 0.7509, 0.1086, 0.7895], ["O", 0.4479, 0.7036, 0.837], ["O", 0.2522, 0.8447, 0.8005], ["O", 0.2246, 0.5888, 0.7935], ["Nb", 0.0848, 0.0284, 0.8599], ["Al", 0.673, 0.3864, 0.6774], ["Al", 0.1472, 0.675, 0.9424], ["Al", 0.5565, 0.5053, 0.7162], ["O", 0.4559, 0.3278, 0.8068], ["Nb", 0.8803, 0.0684, 0.816], ["O", 0.0674, 0.0308, 0.9601], ["O", 0.0837, 0.0178, 0.8989], ["O", 0.2448, 0.2745, 0.9219], ["Al", 0.2907, 0.9002, 0.8879], ["O", 0.1921, 0.7265, 0.9044], ["O", 0.657, 0.8124, 0.6341], ["Al", 0.9456, 0.0108, 0.7476], ["O", 0.4587, 0.5266, 0.9626], ["O", 0.9625, 0.4214, 0.8691], ["Al", 0.1193, 0.4083, 0.6665], ["O", 0.619, 0.7578, 0.9016], ["O", 0.973, 0.5461, 0.9593], ["O", 0.7006, 0.5956, 0.797], ["Al", 0.2905, 0.547, 0.722], ["Al", 0.1472, 0.7819, 0.8308], ["Al", 0.6119, 0.041, 0.8722], ["O", 0.7159, 0.877, 0.8006], ["O", 0.362, 0.1718, 0.9611], ["Nb", 0.7873, 0.392, 0.8758], ["O", 0.679, 0.2165, 0.8604], ["Nb", 0.8878, 0.7285, 0.6804], ["O", 0.176, 0.8312, 0.9583], ["O", 0.4639, 0.4488, 0.8605], ["O", 0.4755, 0.6073, 0.7224], ["Nb", 0.8056, 0.6793, 0.8295], ["O", 0.7648, 0.1117, 0.6362], ["O", 0.7192, 0.6577, 0.7081], ["O", 0.82, 0.1353, 0.96], ["O", 0.4822, 0.0292, 0.6445], ["O", 0.5193, 0.3951, 0.6858], ["O", 0.4164, 0.5525, 0.9138], ["O", 0.6616, 0.2373, 0.6953], ["O", 0.1919, 0.3391, 0.6421], ["Nb", 0.4907, 0.0895, 0.733], ["O", 0.2685, 0.6261, 0.9593], ["Nb", 0.783, 0.9581, 0.6607], ["O", 0.7068, 0.9929, 0.8476], ["Al", 0.169, 0.4101, 0.7852], ["O", 0.6709, 0.3311, 0.9627], ["O", 0.1126, 0.0687, 0.7341], ["Al", 0.3448, 0.3336, 0.6633], ["O", 0.589, 0.7943, 0.6827], ["O", 0.8548, 0.8923, 0.6899], ["O", 0.3432, 0.9295, 0.7453], ["O", 0.8355, 0.5387, 0.6837], ["O", 0.8444, 0.7112, 0.6422], ["Al", 0.8401, 0.2904, 0.7826], ["Al", 0.3502, 0.3373, 0.8335], ["O", 0.9639, 0.3277, 0.6868], ["Nb", 0.779, 0.4897, 0.9389], ["O", 0.5816, 0.4446, 0.7476], ["Al", 0.6224, 0.8266, 0.8324], ["O", 0.1403, 0.33, 0.9664], ["O", 0.9205, 0.8986, 0.8365], ["O", 0.633, 0.0534, 0.9106], ["O", 0.0831, 0.5235, 0.6427], ["O", 0.3143, 0.8319, 0.6846], ["O", 0.2393, 0.3236, 0.6942], ["O", 0.6574, 0.5429, 0.9165], ["O", 0.9949, 0.3035, 0.7952], ["O", 0.3545, 0.0505, 0.9124], ["Al", 0.2291, 0.6849, 0.6594], ["O", 0.7549, 0.3726, 0.7965], ["Nb", 0.6092, 0.3979, 0.7843], ["Nb", 0.833, 0.225, 0.7145], ["O", 0.1644, 0.6491, 0.8466], ["O", 0.7696, 0.6436, 0.9611], ["O", 0.21, 0.3918, 0.7477], ["O", 0.2739, 0.5327, 0.8694]]}, "structure_after_r2scan": {"lattice_angstrom": [[9.567, 5.524, 0.0], [-9.567, 5.524, 0.0], [0.0, 0.0, 46.594]], "sites_fractional": [["Ga", 0.0122, 0.5022, 0.6047], ["Ga", 0.1701, 0.8304, 0.6008], ["Ga", 0.9986, 0.0017, 0.6018], ["Ga", 0.1704, 0.3317, 0.6037], ["Ga", 0.3383, 0.6699, 0.5988], ["Ga", 0.3327, 0.1653, 0.6058], ["Ga", 0.4987, 0.4996, 0.6028], ["Ga", 0.6678, 0.8336, 0.5953], ["Ga", 0.4986, 0.002, 0.6044], ["Ga", 0.6713, 0.3319, 0.6039], ["Ga", 0.836, 0.6703, 0.6027], ["Ga", 0.8288, 0.1605, 0.5996], ["N", 0.1686, 0.6644, 0.5869], ["N", 0.3343, 0.0031, 0.5892], ["N", 0.1691, 0.1661, 0.5893], ["N", 0.3339, 0.4987, 0.5879], ["N", 0.5017, 0.8406, 0.5867], ["N", 0.5021, 0.3331, 0.5911], ["N", 0.6668, 0.6606, 0.5875], ["N", 0.8357, 0.9996, 0.5854], ["N", 0.6636, 0.1666, 0.5878], ["N", 0.8407, 0.5022, 0.5914], ["N", 0.0031, 0.8352, 0.5891], ["N", 0.0013, 0.3309, 0.5901], ["Ga", 0.1661, 0.666, 0.5458], ["Ga", 0.3343, 0.0015, 0.5472], ["Ga", 0.1676, 0.1668, 0.5472], ["Ga", 0.3332, 0.4991, 0.5463], ["Ga", 0.4994, 0.8356, 0.5454], ["Ga", 0.5, 0.3327, 0.5478], ["Ga", 0.6665, 0.664, 0.5458], ["Ga", 0.8348, 0.001, 0.5447], ["Ga", 0.6651, 0.1661, 0.5465], ["Ga", 0.8347, 0.5, 0.5477], ["Ga", 0.0004, 0.8339, 0.5467], ["Ga", 0.001, 0.3338, 0.5472], ["N", 0.0, 0.5, 0.5327], ["N", 0.1667, 0.8333, 0.5327], ["N", 0.0, 0.0, 0.5327], ["N", 0.1667, 0.3333, 0.5327], ["N", 0.3333, 0.6667, 0.5327], ["N", 0.3333, 0.1667, 0.5327], ["N", 0.5, 0.5, 0.5327], ["N", 0.6667, 0.8333, 0.5327], ["N", 0.5, 0.0, 0.5327], ["N", 0.6667, 0.3333, 0.5327], ["N", 0.8333, 0.6667, 0.5327], ["N", 0.8333, 0.1667, 0.5327], ["Ga", 0.0, 0.5, 0.4907], ["Ga", 0.1667, 0.8333, 0.4907], ["Ga", 0.0, 0.0, 0.4907], ["Ga", 0.1667, 0.3333, 0.4907], ["Ga", 0.3333, 0.6667, 0.4907], ["Ga", 0.3333, 0.1667, 0.4907], ["Ga", 0.5, 0.5, 0.4907], ["Ga", 0.6667, 0.8333, 0.4907], ["Ga", 0.5, 0.0, 0.4907], ["Ga", 0.6667, 0.3333, 0.4907], ["Ga", 0.8333, 0.6667, 0.4907], ["Ga", 0.8333, 0.1667, 0.4907], ["N", 0.1667, 0.6667, 0.4769], ["N", 0.3333, 1.0, 0.4769], ["N", 0.1667, 0.1667, 0.4769], ["N", 0.3333, 0.5, 0.4769], ["N", 0.5, 0.8333, 0.4769], ["N", 0.5, 0.3333, 0.4769], ["N", 0.6667, 0.6667, 0.4769], ["N", 0.8333, 1.0, 0.4769], ["N", 0.6667, 0.1667, 0.4769], ["N", 0.8333, 0.5, 0.4769], ["N", 0.0, 0.8333, 0.4769], ["N", 1.0, 0.3333, 0.4769], ["Ga", 0.1667, 0.6667, 0.4349], ["Ga", 0.3333, 1.0, 0.4349], ["Ga", 0.1667, 0.1667, 0.4349], ["Ga", 0.3333, 0.5, 0.4349], ["Ga", 0.5, 0.8333, 0.4349], ["Ga", 0.5, 0.3333, 0.4349], ["Ga", 0.6667, 0.6667, 0.4349], ["Ga", 0.8333, 1.0, 0.4349], ["Ga", 0.6667, 0.1667, 0.4349], ["Ga", 0.8333, 0.5, 0.4349], ["Ga", 0.0, 0.8333, 0.4349], ["Ga", 1.0, 0.3333, 0.4349], ["N", 0.0, 0.5, 0.4212], ["N", 0.1667, 0.8333, 0.4212], ["N", 0.0, 0.0, 0.4212], ["N", 0.1667, 0.3333, 0.4212], ["N", 0.3333, 0.6667, 0.4212], ["N", 0.3333, 0.1667, 0.4212], ["N", 0.5, 0.5, 0.4212], ["N", 0.6667, 0.8333, 0.4212], ["N", 0.5, 0.0, 0.4212], ["N", 0.6667, 0.3333, 0.4212], ["N", 0.8333, 0.6667, 0.4212], ["N", 0.8333, 0.1667, 0.4212], ["Ga", 0.0, 0.5, 0.3792], ["Ga", 0.1667, 0.8333, 0.3792], ["Ga", 0.0, 0.0, 0.3792], ["Ga", 0.1667, 0.3333, 0.3792], ["Ga", 0.3333, 0.6667, 0.3792], ["Ga", 0.3333, 0.1667, 0.3792], ["Ga", 0.5, 0.5, 0.3792], ["Ga", 0.6667, 0.8333, 0.3792], ["Ga", 0.5, 0.0, 0.3792], ["Ga", 0.6667, 0.3333, 0.3792], ["Ga", 0.8333, 0.6667, 0.3792], ["Ga", 0.8333, 0.1667, 0.3792], ["N", 0.1667, 0.6667, 0.3655], ["N", 0.3333, 1.0, 0.3655], ["N", 0.1667, 0.1667, 0.3655], ["N", 0.3333, 0.5, 0.3655], ["N", 0.5, 0.8333, 0.3655], ["N", 0.5, 0.3333, 0.3655], ["N", 0.6667, 0.6667, 0.3655], ["N", 0.8333, 1.0, 0.3655], ["N", 0.6667, 0.1667, 0.3655], ["N", 0.8333, 0.5, 0.3655], ["N", 0.0, 0.8333, 0.3655], ["N", 1.0, 0.3333, 0.3655], ["H", 0.3333, 1.0, 0.3436], ["H", 0.1667, 0.1667, 0.3436], ["H", 0.3333, 0.5, 0.3436], ["H", 0.5, 0.8333, 0.3436], ["H", 0.6667, 0.6667, 0.3436], ["H", 0.6667, 0.1667, 0.3436], ["H", 0.8333, 0.5, 0.3436], ["H", 0.0, 0.8333, 0.3436], ["H", 1.0, 0.3333, 0.3436], ["Ga", 0.9957, 0.5039, 0.999], ["Ga", 0.1674, 0.8332, 0.9971], ["Ga", 0.0061, 0.0025, 0.9986], ["Ga", 0.1618, 0.3313, 0.0054], ["Ga", 0.3255, 0.6604, 0.9981], ["Ga", 0.3362, 0.1671, 0.0008], ["Ga", 0.4946, 0.5003, 0.0018], ["Ga", 0.6668, 0.8338, 0.9995], ["Ga", 0.5005, 0.0034, 0.9976], ["Ga", 0.6667, 0.3319, 0.0031], ["Ga", 0.8283, 0.6659, 0.0001], ["Ga", 0.8332, 0.1649, 0.9981], ["N", 0.1645, 0.6667, 0.0133], ["N", 0.3337, 0.9983, 0.0131], ["N", 0.1689, 0.1651, 0.0149], ["N", 0.33, 0.5014, 0.0154], ["N", 0.4962, 0.8315, 0.0113], ["N", 0.4996, 0.3356, 0.0142], ["N", 0.6634, 0.6678, 0.0141], ["N", 0.8369, 0.9977, 0.013], ["N", 0.6661, 0.1635, 0.0142], ["N", 0.8319, 0.5031, 0.0147], ["N", 0.9993, 0.8318, 0.0121], ["N", 0.9925, 0.335, 0.0137], ["Ga", 0.1665, 0.6669, 0.0549], ["Ga", 0.3335, 0.9988, 0.055], ["Ga", 0.1668, 0.1652, 0.0563], ["Ga", 0.3335, 0.5017, 0.0565], ["Ga", 0.4989, 0.8331, 0.0543], ["Ga", 0.4996, 0.3335, 0.056], ["Ga", 0.6669, 0.6675, 0.0558], ["Ga", 0.8343, 0.9998, 0.055], ["Ga", 0.6665, 0.1651, 0.0555], ["Ga", 0.8341, 0.5011, 0.056], ["Ga", 0.0005, 0.8333, 0.0546], ["Ga", 0.9969, 0.3337, 0.0556], ["N", 0.0, 0.5, 0.0695], ["N", 0.1667, 0.8333, 0.0695], ["N", 0.0, 0.0, 0.0695], ["N", 0.1667, 0.3333, 0.0695], ["N", 0.3333, 0.6667, 0.0695], ["N", 0.3333, 0.1667, 0.0695], ["N", 0.5, 0.5, 0.0695], ["N", 0.6667, 0.8333, 0.0695], ["N", 0.5, 0.0, 0.0695], ["N", 0.6667, 0.3333, 0.0695], ["N", 0.8333, 0.6667, 0.0695], ["N", 0.8333, 0.1667, 0.0695], ["Ga", 0.0, 0.5, 0.1115], ["Ga", 0.1667, 0.8333, 0.1115], ["Ga", 0.0, 0.0, 0.1115], ["Ga", 0.1667, 0.3333, 0.1115], ["Ga", 0.3333, 0.6667, 0.1115], ["Ga", 0.3333, 0.1667, 0.1115], ["Ga", 0.5, 0.5, 0.1115], ["Ga", 0.6667, 0.8333, 0.1115], ["Ga", 0.5, 0.0, 0.1115], ["Ga", 0.6667, 0.3333, 0.1115], ["Ga", 0.8333, 0.6667, 0.1115], ["Ga", 0.8333, 0.1667, 0.1115], ["N", 0.1667, 0.6667, 0.1252], ["N", 0.3333, 1.0, 0.1252], ["N", 0.1667, 0.1667, 0.1252], ["N", 0.3333, 0.5, 0.1252], ["N", 0.5, 0.8333, 0.1252], ["N", 0.5, 0.3333, 0.1252], ["N", 0.6667, 0.6667, 0.1252], ["N", 0.8333, 1.0, 0.1252], ["N", 0.6667, 0.1667, 0.1252], ["N", 0.8333, 0.5, 0.1252], ["N", 0.0, 0.8333, 0.1252], ["N", 1.0, 0.3333, 0.1252], ["Ga", 0.1667, 0.6667, 0.1672], ["Ga", 0.3333, 1.0, 0.1672], ["Ga", 0.1667, 0.1667, 0.1672], ["Ga", 0.3333, 0.5, 0.1672], ["Ga", 0.5, 0.8333, 0.1672], ["Ga", 0.5, 0.3333, 0.1672], ["Ga", 0.6667, 0.6667, 0.1672], ["Ga", 0.8333, 1.0, 0.1672], ["Ga", 0.6667, 0.1667, 0.1672], ["Ga", 0.8333, 0.5, 0.1672], ["Ga", 0.0, 0.8333, 0.1672], ["Ga", 1.0, 0.3333, 0.1672], ["N", 0.0, 0.5, 0.181], ["N", 0.1667, 0.8333, 0.181], ["N", 0.0, 0.0, 0.181], ["N", 0.1667, 0.3333, 0.181], ["N", 0.3333, 0.6667, 0.181], ["N", 0.3333, 0.1667, 0.181], ["N", 0.5, 0.5, 0.181], ["N", 0.6667, 0.8333, 0.181], ["N", 0.5, 0.0, 0.181], ["N", 0.6667, 0.3333, 0.181], ["N", 0.8333, 0.6667, 0.181], ["N", 0.8333, 0.1667, 0.181], ["Ga", 0.0, 0.5, 0.223], ["Ga", 0.1667, 0.8333, 0.223], ["Ga", 0.0, 0.0, 0.223], ["Ga", 0.1667, 0.3333, 0.223], ["Ga", 0.3333, 0.6667, 0.223], ["Ga", 0.3333, 0.1667, 0.223], ["Ga", 0.5, 0.5, 0.223], ["Ga", 0.6667, 0.8333, 0.223], ["Ga", 0.5, 0.0, 0.223], ["Ga", 0.6667, 0.3333, 0.223], ["Ga", 0.8333, 0.6667, 0.223], ["Ga", 0.8333, 0.1667, 0.223], ["N", 0.1667, 0.6667, 0.2367], ["N", 0.3333, 1.0, 0.2367], ["N", 0.1667, 0.1667, 0.2367], ["N", 0.3333, 0.5, 0.2367], ["N", 0.5, 0.8333, 0.2367], ["N", 0.5, 0.3333, 0.2367], ["N", 0.6667, 0.6667, 0.2367], ["N", 0.8333, 1.0, 0.2367], ["N", 0.6667, 0.1667, 0.2367], ["N", 0.8333, 0.5, 0.2367], ["N", 0.0, 0.8333, 0.2367], ["N", 1.0, 0.3333, 0.2367], ["H", 0.3333, 1.0, 0.2586], ["H", 0.1667, 0.1667, 0.2586], ["H", 0.3333, 0.5, 0.2586], ["H", 0.5, 0.8333, 0.2586], ["H", 0.6667, 0.6667, 0.2586], ["H", 0.6667, 0.1667, 0.2586], ["H", 0.8333, 0.5, 0.2586], ["H", 0.0, 0.8333, 0.2586], ["H", 1.0, 0.3333, 0.2586], ["O", 0.9521, 0.0055, 0.6397], ["O", 0.9643, 0.1468, 0.7289], ["O", 0.9833, 0.0253, 0.784], ["O", 0.3933, 0.0869, 0.6997], ["O", 0.1267, 0.453, 0.9162], ["Al", 0.162, 0.2207, 0.7261], ["O", 0.6866, 0.3071, 0.6433], ["O", 0.2506, 0.5531, 0.6841], ["O", 0.2724, 0.3918, 0.8182], ["O", 0.6588, 0.8283, 0.958], ["O", 0.203, 0.8112, 0.6386], ["Al", 0.1398, 0.5438, 0.8824], ["O", 0.3742, 0.6947, 0.6377], ["O", 0.9843, 0.686, 0.8178], ["Al", 0.6688, 0.7603, 0.7149], ["O", 0.7684, 0.8756, 0.7435], ["Nb", 0.2901, 0.9605, 0.6711], ["Al", 0.6621, 0.1384, 0.6594], ["Al", 0.5403, 0.1136, 0.9251], ["O", 0.502, 0.8026, 0.7714], ["Al", 0.5064, 0.6765, 0.6542], ["O", 0.6769, 0.6882, 0.8512], ["O", 0.1759, 0.8734, 0.8585], ["O", 0.5375, 0.0205, 0.958], ["O", 0.2429, 0.6165, 0.7387], ["O", 0.0169, 0.1253, 0.8459], ["O", 0.7356, 0.0512, 0.6853], ["O", 0.4431, 0.9042, 0.8686], ["Al", 0.6799, 0.9944, 0.9448], ["Nb", 0.3147, 0.7389, 0.7697], ["O", 0.2642, 0.1486, 0.849], ["O", 0.5206, 0.1744, 0.763], ["Nb", 0.487, 0.5861, 0.8742], ["Al", 0.679, 0.926, 0.7699], ["O", 0.6707, 0.2901, 0.9124], ["O", 0.8992, 0.5171, 0.9067], ["Nb", 0.2153, 0.0819, 0.9349], ["O", 0.6553, 0.0404, 0.7378], ["O", 0.8617, 0.3164, 0.7468], ["Al", 0.2786, 0.5576, 0.832], ["O", 0.3255, 0.169, 0.6463], ["O", 0.4742, 0.506, 0.6436], ["O", 0.0888, 0.85, 0.6835], ["Nb", 0.6129, 0.6444, 0.936], ["Nb", 0.2507, 0.4292, 0.9373], ["O", 0.7726, 0.5004, 0.8532], ["O", 0.7636, 0.0839, 0.7901], ["O", 0.4593, 0.6797, 0.8373], ["O", 0.2572, 0.8162, 0.7987], ["O", 0.2411, 0.5675, 0.7939], ["Nb", 0.0947, 0.004, 0.8601], ["Al", 0.6863, 0.3794, 0.6772], ["Al", 0.1546, 0.6695, 0.9428], ["Al", 0.57, 0.4895, 0.7169], ["O", 0.4629, 0.3042, 0.8071], ["Nb", 0.8923, 0.0391, 0.8161], ["O", 0.0695, 0.0205, 0.9603], ["O", 0.086, 0.9889, 0.8989], ["O", 0.2436, 0.254, 0.9223], ["Al", 0.2984, 0.88, 0.8871], ["O", 0.1972, 0.7089, 0.9044], ["O", 0.6568, 0.8078, 0.6342], ["Al", 0.957, 0.9946, 0.7467], ["O", 0.4665, 0.5187, 0.963], ["O", 0.9718, 0.3997, 0.8692], ["Al", 0.1183, 0.4072, 0.6653], ["O", 0.6263, 0.7409, 0.9017], ["O", 0.9817, 0.5443, 0.9596], ["O", 0.7058, 0.5652, 0.7975], ["Al", 0.3008, 0.5151, 0.72], ["Al", 0.1563, 0.7576, 0.8297], ["Al", 0.6206, 0.0154, 0.8714], ["O", 0.7256, 0.8492, 0.8005], ["O", 0.3609, 0.1587, 0.9615], ["Nb", 0.7962, 0.3683, 0.8764], ["O", 0.6882, 0.1922, 0.8611], ["Nb", 0.8962, 0.718, 0.6803], ["O", 0.1831, 0.8278, 0.9581], ["O", 0.4723, 0.4239, 0.8617], ["O", 0.4886, 0.5899, 0.7227], ["Nb", 0.8126, 0.6527, 0.8296], ["O", 0.7753, 0.1074, 0.6367], ["O", 0.7334, 0.6437, 0.7089], ["O", 0.8255, 0.1271, 0.9605], ["O", 0.49, 0.0252, 0.6448], ["O", 0.5326, 0.387, 0.6852], ["O", 0.4253, 0.5347, 0.9141], ["O", 0.6763, 0.2304, 0.6948], ["O", 0.1931, 0.3315, 0.6434], ["Nb", 0.4968, 0.0657, 0.733], ["O", 0.2731, 0.6173, 0.959], ["Nb", 0.7884, 0.9472, 0.6608], ["O", 0.7167, 0.9667, 0.8476], ["Al", 0.181, 0.388, 0.7861], ["O", 0.6845, 0.3352, 0.9643], ["O", 0.1238, 0.0525, 0.7331], ["Al", 0.3562, 0.3323, 0.664], ["O", 0.595, 0.7804, 0.6834], ["O", 0.8567, 0.8787, 0.6904], ["O", 0.3521, 0.9022, 0.7439], ["O", 0.8507, 0.5309, 0.6833], ["O", 0.8443, 0.7009, 0.6425], ["Al", 0.8502, 0.2662, 0.7838], ["Al", 0.3603, 0.3139, 0.8343], ["O", 0.9721, 0.3172, 0.6874], ["Nb", 0.7858, 0.4804, 0.9387], ["O", 0.6003, 0.421, 0.7467], ["Al", 0.6334, 0.8006, 0.8323], ["O", 0.1496, 0.3228, 0.967], ["O", 0.9302, 0.8768, 0.836], ["O", 0.6393, 0.0302, 0.9099], ["O", 0.0851, 0.5219, 0.6426], ["O", 0.3215, 0.8258, 0.6846], ["O", 0.2659, 0.3312, 0.6975], ["O", 0.6624, 0.5264, 0.9167], ["O", 0.0067, 0.2859, 0.796], ["O", 0.3594, 0.0298, 0.9117], ["Al", 0.2359, 0.6812, 0.6593], ["O", 0.7541, 0.3378, 0.7977], ["Nb", 0.6153, 0.3699, 0.7841], ["Nb", 0.8415, 0.2106, 0.7152], ["O", 0.1747, 0.6274, 0.8464], ["O", 0.7783, 0.6393, 0.9607], ["O", 0.2234, 0.3689, 0.7495], ["O", 0.2847, 0.5141, 0.8701]]}, "definitions": "The barrier for holes is the channel's valence edge less the insulator's, and that for electrons is the insulator's conduction edge less the channel's. By our own rule, the glass's valence edge passes over one filled level for every 20 anions, which in oxides usually puts it 0.2 to 0.7 eV under the highest, and with nitrogen can put it further. Its conduction edge passes over up to as many empty levels that are spread over fewer than ten atoms.", "run_times": ["r²SCAN and HSE06 on the channel's crystal (4 atoms): 11 s on 16 vCPUs (Intel Xeon).", "melt, quench and vibrations of the glass with PET-MAD, 6 runs (110 atoms): 2,192 to 2,591 s each on 4 vCPUs (AMD EPYC).", "r²SCAN relaxation of the glass in the DFT code, 6 runs (110 atoms): 240 to 604 s each on 16 vCPUs (AMD EPYC, Intel Xeon).", "levels of the glass in the DFT code, once with HSE06 and twice with dielectric-dependent PBE0, 6 runs (110 atoms): 267 to 481 s each on 16 vCPUs (AMD EPYC, Intel Xeon).", "melt and quench of the insulator on the channel with PET-MAD, 10 runs (293 atoms): 751 to 2,015 s each on 16 vCPUs (AMD EPYC, Intel Xeon).", "r²SCAN relaxation of the stack in the DFT code, 10 runs (383 atoms): 513 to 1,626 s each on 16 vCPUs (Intel Xeon)."]}